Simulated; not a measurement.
{"formula": "Li4CrOsO6", "space_group": "C2", "property": "refractive index and optical absorption", "method": {"name": "r²SCAN+U by independent particles, moved to HSE06's gap, without excitons, local fields, phonons or spin–orbit coupling", "program": "dft", "known_error": "We have no test on magnets, and in our tests on 54 other crystals with direct gaps over 1.2 eV, it missed the refractive index measured below the gap by 3% on average."}, "notes": ["In a magnet one shift for all transitions is crude, and those within an ion's own shell, which colour many such crystals, are missing. If p, d or f levels of Os form a band edge, spin–orbit coupling mixes them, which can brighten a weak or forbidden transition, though not one that parity forbids, and can shrink the spread between polarisations.", "Spin–orbit coupling, which is left out, may change the gap and this spectrum.", "The onsets share the error of HSE06's gap. In our tests on 44 magnetic insulators of 3d metals, HSE06 missed the measured gap, mostly an edge of absorption, by 0.7 eV on average, and was usually too wide.", "The remaining notes are on the crystal's structure and ground state.", "With spin–orbit coupling a gap in r²SCAN+U is usually too narrow, so it needn't be nearer the real one than the gap without.", "The magnetic orders were compared without spin–orbit coupling, which is strong on Os, and can change which is lowest.", "r²SCAN+U can choose the wrong magnetic order, or give one to a crystal that really has none."], "caution": "Some of these results are doubtful; see the notes after them.", "values": {"refractive_index_at_long_wavelengths": 2.15, "electronic_permittivity": 4.61, "refractive_index_at_589_nm": 2.24, "refractive_index_at_589_nm_by_polarisation": {"perpendicular to the ab plane": 2.13, "along b": 2.29, "along a": 2.31}, "birefringence_at_long_wavelengths": 0.146, "birefringence_at_589_nm": 0.175, "abbe_number": 12, "onset_of_direct_absorption_at_1_per_μm_eV": 2.94, "onset_above_band_gap_eV": 0.09, "onset_of_direct_absorption_at_10_per_μm_eV": 3.24, "direct_absorption_at_589_nm_per_μm": 0, "efficiency_of_an_ideal_solar_cell_0.5_μm_thick_by_direct_absorption_percent": 5.1}, "structure": {"cell": {"a": 5.049, "b": 8.726, "c": 5.09, "beta": 109.48}, "sites": [["Li", "2a", 0, 0, 0], ["Li", "2a", 0, 0.3184, 0], ["Li", "2a", 0, 0.6633, 0], ["Li", "2b", 0, 0.16, 0.5], ["Cr", "2b", 0, 0.8272, 0.5], ["Os", "2b", 0, 0.4934, 0.5], ["O", "4c", 0.2292, 0.6591, 0.7344], ["O", "4c", 0.2459, 0.4865, 0.2694], ["O", "4c", 0.2498, 0.8356, 0.2685]], "relaxed_in": "r²SCAN+U (U = 1 eV on Cr)", "starting_structure": "a calculated one from the Open Quantum Materials Database"}, "ground_state": {"method": "r²SCAN+U", "program": "dft", "energy_above_hull_meV_per_atom": 0, "magnetic_order": "antiferromagnetic"}, "notes_on_the_results": {"notes": ["Every transition is moved up by 1.27 eV, which makes the least direct gap 2.91 eV, as in HSE06. The band gap in HSE06 is 2.86 eV, and without phonons nothing is absorbed between the two.", "The transition across r²SCAN+U's least direct gap is forbidden or nearly so: its Kane energy 2|p|²/m is under 0.01 eV. No transition at that point up to 3.0 eV higher has a mean Kane energy of 1 eV.", "Some polarisation reaches 1 per μm at 2.93 eV, and at 3.02 eV all of them do, a spread of 0.09 eV. The first polarisation lies at 30° from c and the last along b, 90° apart.", "Up to 10 eV, the mean ε₂, smoothed by 0.1 eV, has peaks of 3.9 at 3.6 eV, 3.5 at 4.9 eV, 4.4 at 5.5 eV and 7.2 at 8.6 eV.", "Sunlight (AM1.5G) offers 2.7 mA/cm² above the band gap of 2.86 eV, of which a film 500 nm thick on a mirror, with no reflection at its front, absorbs 2.2 by direct transitions. With only the radiative loss of a perfect absorber with that gap, a film's efficiency would be 5.1%.", "HSE06 can hold up moments and open a false gap in a compound of a 4d or 5d metal that is really a metal, as many ruthenates and molybdates are.", "The remaining notes are on the crystal's structure and ground state.", "The crystal has moments on Os, which has no U, and in our tests on such compounds the gap in r²SCAN+U was typically a third of HSE06's."]}, "run_times": {"this_property": ["HSE06 single point with band energies (24 atoms, 32 k-points, bands at 4 k-points, spin-polarised): 45 s on 16 vCPUs (AMD EPYC).", "r²SCAN+U single point with independent-particle optics (24 atoms, 225 k-points, 153 bands, k·p interpolation between the k-points, spin-polarised): 1.8 min on 16 vCPUs (AMD EPYC).", "r²SCAN+U single point with independent-particle optics (24 atoms, 225 k-points, 1 k-point for the optics, 51 empty bands, spin-polarised): 41 s on 16 vCPUs (AMD EPYC).", "Together these used 51 vCPU-minutes."]}}